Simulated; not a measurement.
{"formula": "LaZnIn", "space_group": "P6_3/mmc", "property": "dilute substitutional solute", "of": {"solute": "Zr"}, "method": {"name": "r²SCAN supercell, relaxed in a fixed cell and corrected for its strain", "program": "dft", "known_error": "In pure non-magnetic metals, plain r²SCAN missed 22 measured heats of solution by 0.13 eV on average and up to 0.5, 32 changes of volume by 0.6 Å³ and up to 3.8, with transition metals' the worst, and 18 bindings with a vacancy by 0.07 eV and up to 0.2, and all three heats at saturation were 0.3 to 0.7 eV too high; no compound was checked; no magnet was checked in this functional."}, "notes": ["One atom of Zr took the place of one of La or Zn or In in a ferromagnetic supercell of 48 atoms that repeats every 9.5 Å, and the atoms were relaxed in the fixed cell. Each of three unlike sites was calculated.", "The remaining notes are on the crystal's structure and ground state.", "A real form can lie above another if it is made at high pressure or temperature. DFT can also misrank two forms, as r²SCAN puts rutile above anatase, and hcp Co above bcc."], "caution": "The crystal's structure or ground state is in some doubt; see the notes after the results.", "structure": {"cell": {"a": 4.743, "c": 8.018}, "sites": [["La", "2a", 0, 0, 0], ["Zn", "2c", "1/3", "2/3", 0.25], ["In", "2d", "1/3", "2/3", 0.75]], "relaxed_in": "r²SCAN", "starting_structure": "a calculated one from the Materials Project"}, "values": {"heat_of_solution_from_its_element_eV": null, "heat_of_solution_at_saturation_eV": null, "change_of_volume_Å3_per_solute_atom": null}, "ground_state": {"method": "r²SCAN", "program": "dft", "energy_above_hull_meV_per_atom": 39, "magnetic_order": "ferromagnetic", "kind_of_order_is_decided_in_this_method": false}, "notes_on_the_results": {"notes": ["With the Zr on La or Zn or In, a check fails. The crystal itself has a lower form, into which the defect lets it relax. With the atom put back, the supercell of 48 atoms relaxes to 37 meV per atom under the crystal, or 1.79 eV in all. There Zn has moved furthest, by 0.39 Å, and to within 0.1 Å the space group is P6_3mc. So the numbers below are only as calculated, and none counts as a value.", "Its heat of solution on La is 0.98 eV, counted from ω-Zr (space group P6/mmm, lower in r²SCAN than its usual form). That is for the growth of the host that favours the solute most, with a chemical potential, counted from the element at 0 K, of −0.56 eV for La, in equilibrium with solid La₄Zn₃In₅ (structure by analogy) and solid LaZn₄ from the Materials Project. The heat would be 1.65 eV on Zn and 1.89 eV on In, in the growth that favours each. So those differences needn't be site preferences. The Zr prefers the site of La to that of Zn by 0.70 eV where the host is grown poorest in La, the site of La to that of Zn by 0.59 eV where it is poorest in Zn, and the site of La to that of Zn by 0.58 eV where it is poorest in In. At saturation the heat on La is 1.46 eV, with chemical potentials, counted from the elements at 0 K, of −0.40 eV for Zr and −0.49 eV for La, in equilibrium with solid La₄Zn₃In₅ (structure by analogy) and solid ZrZn₂ from the Materials Project. That heat depends on how stable solid La₄Zn₃In₅ really is, for which only a predicted structure was used. The higher the heat at saturation, the less dissolves.", "With the Zr on La, relaxing moves the nearest atoms: 6 Zn by between 0.36 Å inwards and 0.23 Å outwards; 6 In by between 0.29 Å inwards and 0.02 Å outwards; 2 La by 0.07 Å inwards on average. The Zr ends 0.15 Å off the site, and as nearest neighbours has 6 Zn at 2.96 to 3.72 Å, 6 In at 3.19 to 3.33 Å and 2 La at 3.82 to 4.06 Å. By the cell's stress and the host's bulk modulus, each atom of Zr would shrink the crystal by 17.7 Å³, or 68% of a mean atom's volume. For the fixed cell's strain, 0.03 eV has been taken off its energy there. For a large misfit, larger cells changed the heats by up to 0.2 eV in our three tests, and may change them by more. The solute is set against the supercell relaxed without it, which lies 1.79 eV under the undistorted crystal. The Zr has next to no moment. It changes the crystal's net moment by −2.33 μB. The supercell loses most of its net moment, so a lone defect's effect on the moment may be very different.", "No site between the atoms was calculated. Each cell was relaxed again after the Zr had been pushed 0.3 Å off its place, so that no symmetry could hold it. That lowered the cell's energy by 1.21 eV for the lone Zr on La, 0.96 eV for the lone Zr on Zn and 1.44 eV for the lone Zr on In, and the results above are for those forms. A lower form may still have been missed. Zero-point motion and the entropy of vibrations are left out.", "The remaining notes are on the crystal's structure and ground state.", "The crystal lies 39 meV per atom above another structure of this formula, one from our own calculations in space group P6_3mc.", "DFT often gives a metal weak moments that the real one lacks, so this one's may not be real."]}, "run_times": {"this_property": ["Choice of a supercell: 3 s on 16 vCPUs (AMD EPYC).", "r²SCAN single point, 3 runs (6 atoms, 1,152 k-points, spin-polarised): 30 to 41 s each on 4 vCPUs (Intel Xeon), summing to 1.8 min.", "r²SCAN single point, 23 runs (48 atoms): from 75 s (144 k-points) to 8.3 min (144 k-points, spin-polarised) on 16 vCPUs, summing to 77 min.", "r²SCAN relaxation in a fixed cell, 18 runs (48 atoms, 18 k-points): from 50 s (spin-polarised, 5 steps) to 13 min (spin-polarised, 10 steps) on 16 vCPUs, summing to 68 min.", "Together these used 39 vCPU-hours.", "Its runs, timed or not, include those on the perfect crystal, but not any shared ones behind its elements' energies and its competing phases."]}}